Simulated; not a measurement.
{"material": "amorphous SiO₂/largely crystalline HfO₂ with an oxide layer of 50% Ca and 50% La, at 3.6×10¹⁴ cations/cm²", "family": "thinner and thicker dipole layers between amorphous silica and largely crystalline hafnia", "design": {"dopant": "Ca", "codopant": "La", "share": 50, "cations": 4}, "added_cations_1e14_per_cm2": {"Ca": 1.81, "La": 1.81}, "method": "Learned potentials made this structure. NEP89 quenched the two films, and PET-MAD relaxed them, and then, with every mass set to 25 u, melted the middle of the stack at 5000 K, held it at 3200 K for 4.5 ps, cooled it to 1400 K in 9 ps and then to 100 K, and relaxed it. r²SCAN at 500 eV (PAW, Γ point, dipole correction) then relaxed it for up to 12 steps, towards 0.12 eV/Å. Atoms tagged 0 stayed where the potentials put them, and those tagged 2 moved as one body. The undoped stacks' and crystalline oxides' values were calculated beforehand in the DFT code, with the same PAW files. A threshold shift is the vacuum step of a blank, which is the same stack with a layer of HfO₂, less this stack's. The blank's layer has as many cations as this one. What HSE06 adds to the blank is taken from a blank with eight. No cell was tested for whether bonds still join the silica to the hafnia.", "check_against_measurements": "At this dose the method failed its check. With La, Al and Y, mean shifts from the blank were 0.165 V off, where predicting no shift gives 0.166, though the three came out in the measured order. From the stack with no layer, which wasn't the check's zero, they were 0.05 V off. The measured values were interpolated or scaled from other doses, and the other elements and quantities are unchecked at this one. No measured shift was compared for Ca. Measured with La alone, in other stacks: −55 mV for each 10¹⁴/cm² (Suarez-Segovia et al., IEEE Electron Device Letters), and −0.35 V from a cap of unknown dose (Sato et al., VLSI Symposium 2008).", "limits": "There is no silicon channel, gate metal or fixed charge, and the layer was put at the interface by hand. The potentials have no explicit long-range electrostatics. PET-MAD's energies favour large dipoles more than r²SCAN's do, so it probably exaggerates differences between layers. The slab's free faces can set its gap. The melt's height is fixed by an assumed volume for each oxide, which the added thickness mostly repeats.", "note": "This is one small glass. Its step scatters from glass to glass by 0.6 to 1.2 V, depending on the layer, so only the mean of many is a prediction. A state's shares are as the DFT code divides it among the atoms, and another division would give other shares.", "zero_of_the_shifts": "The blank only adds HfO₂ to HfO₂, which should shift nothing, yet its vacuum step lies 0.21 ± 0.05 V from that of the stack with no layer, for an unknown cause. So the zero of these shifts is unsure by about that much, and those from the blank were mostly more negative than the measured ones.", "threshold_shift_of_all_cells_V": {"mean": -0.35, "standard_error": 0.078, "cells": 127, "mean_from_the_stack_with_no_layer": -0.136}, "r2SCAN": {"vacuum_step_hafnia_less_silica_eV": -1.197, "slab_gap_eV": 3.955, "highest_filled_state_shares": {"O": 0.94, "Si": 0.02, "Hf": 0.01, "La": 0.02, "Ca": 0.02}, "lowest_empty_state_shares": {"O": 0.38, "Si": 0.0, "Hf": 0.62, "La": 0.0, "Ca": 0.0}, "threshold_shift_V": -0.266, "largest_force_left_eV_per_angstrom": 0.101, "dopants": {"Ca": {"effective_coordination_number": 4.33, "oxygen_bond_angstrom": 2.281, "share_of_its_oxygens_on_Si": 0.67, "share_of_its_oxygens_on_Hf": 0.56}, "La": {"effective_coordination_number": 5.77, "oxygen_bond_angstrom": 2.448, "share_of_its_oxygens_on_Si": 0.8, "share_of_its_oxygens_on_Hf": 0.3}}, "Si_O_Si_bridges": 42, "oxygens_on_one_Si": 12, "O_O_bonds": 0}, "structure_from_the_learned_potentials": {"cell_angstrom": [10.5, 10.5, 28.0], "elements": "O Si O Si O O Si Si O Si O Si O O O O Si O O O O Si Si O O O Si O O O O O Si O O O O Si O O O O Si O O Si Si Si O O O Si O O Si O O O O O O Si Si O O O O O Si Si Si Si O O O O O Hf O Hf O Hf O O O O Hf O O O Hf O O O Hf Hf O O O O O Hf O O O Hf O O O O O Hf Hf Hf Hf Hf Hf O O Hf O O O O Hf Hf O Hf O O Hf O Hf O O O O Hf Hf Hf O O O O O La O Ca La Ca O O O", "tags": "110001111000001110101000011001101010100010010100000011001001111111111100121211121111221212211211111221221222122112122122212212122222111122121211111111111", "positions_angstrom": [[2.221, 10.378, 13.303], [7.107, 2.328, 11.388], [5.775, 4.204, 5.676], [0.482, 7.724, 6.319], [7.397, 4.171, 7.686], [4.401, 5.389, 10.708], [5.433, 0.003, 10.945], [5.651, 9.368, 13.77], [7.124, 3.486, 12.51], [7.151, 4.893, 6.239], [1.87, 5.605, 8.554], [2.647, 4.184, 8.565], [4.549, 8.046, 6.577], [10.038, 4.964, 7.551], [7.127, 2.741, 9.81], [6.869, 5.991, 10.674], [5.393, 6.46, 10.096], [0.224, 9.252, 5.775], [8.074, 8.003, 10.099], [6.677, 8.81, 7.69], [5.693, 1.498, 11.505], [1.114, 0.074, 6.227], [10.056, 5.0, 5.919], [2.691, 8.866, 8.48], [0.391, 0.531, 7.596], [2.682, 3.668, 10.104], [3.046, 4.754, 11.373], [0.072, 7.45, 7.895], [1.223, 1.496, 5.446], [9.752, 5.939, 9.883], [10.467, 10.244, 11.91], [8.544, 4.627, 5.415], [3.34, 8.947, 9.975], [0.797, 4.043, 5.439], [3.273, 3.841, 12.641], [3.434, 2.932, 5.73], [6.663, 10.092, 9.972], [5.918, 7.465, 7.208], [4.088, 4.281, 7.829], [10.306, 6.548, 5.437], [4.54, 9.625, 14.923], [8.363, 1.619, 7.781], [0.286, 5.98, 8.575], [0.421, 2.364, 12.05], [2.669, 10.062, 6.281], [7.66, 0.686, 15.162], [9.507, 0.617, 8.403], [7.537, 9.067, 9.036], [5.611, 6.534, 8.5], [2.092, 7.518, 6.267], [8.942, 9.605, 8.508], [4.738, 3.371, 6.633], [8.365, 1.329, 11.762], [9.997, 1.234, 9.802], [7.131, 2.637, 8.17], [1.788, 3.089, 7.693], [8.914, 6.688, 12.234], [5.706, 2.26, 7.403], [6.842, 6.506, 6.271], [8.792, 4.61, 14.344], [4.018, 10.45, 10.14], [9.977, 1.287, 11.411], [7.512, 3.636, 14.12], [6.258, 4.246, 14.993], [1.859, 5.808, 11.593], [4.571, 7.908, 10.287], [5.135, 9.604, 12.258], [2.134, 8.915, 11.046], [1.331, 9.371, 12.377], [8.432, 6.538, 10.704], [1.808, 2.898, 6.055], [3.081, 8.616, 6.915], [0.036, 2.572, 16.61], [2.094, 8.988, 22.581], [9.051, 5.325, 18.976], [5.594, 8.986, 22.577], [9.012, 10.324, 15.269], [0.231, 6.49, 18.504], [6.693, 8.069, 17.205], [3.844, 2.588, 22.143], [3.774, 4.583, 16.807], [1.84, 3.648, 16.259], [6.821, 0.019, 13.928], [3.802, 0.457, 16.886], [3.847, 4.058, 20.752], [7.346, 4.057, 20.761], [5.77, 4.199, 17.116], [2.102, 6.545, 22.526], [2.023, 0.278, 19.0], [0.343, 4.061, 20.764], [7.343, 2.584, 22.148], [2.141, 2.708, 18.077], [5.621, 10.492, 18.841], [9.093, 6.544, 22.532], [3.67, 1.527, 18.546], [0.352, 1.314, 18.265], [2.419, 2.142, 15.069], [9.194, 7.842, 18.241], [9.174, 2.545, 18.818], [2.097, 3.737, 22.573], [7.348, 1.332, 20.562], [9.886, 8.969, 16.664], [3.852, 6.586, 20.567], [0.336, 1.335, 20.566], [7.595, 5.404, 16.948], [5.596, 5.175, 21.049], [0.341, 9.306, 20.767], [7.347, 6.584, 20.57], [6.81, 0.419, 16.536], [3.842, 9.306, 20.76], [9.092, 3.735, 22.581], [9.137, 3.912, 17.36], [2.755, 6.449, 16.951], [3.845, 7.837, 22.154], [2.524, 0.238, 15.33], [0.344, 7.84, 22.161], [9.094, 5.176, 21.057], [0.333, 5.012, 17.131], [5.595, 1.292, 22.513], [7.344, 7.836, 22.157], [3.843, 1.331, 20.561], [9.155, 0.081, 18.315], [7.346, 9.304, 20.763], [5.595, 6.542, 22.527], [5.266, 9.429, 17.041], [0.342, 2.588, 22.151], [5.393, 2.588, 18.347], [5.595, 10.42, 21.044], [0.346, 6.587, 20.575], [9.092, 8.987, 22.585], [2.092, 10.423, 21.05], [5.591, 3.734, 22.574], [7.393, 6.713, 18.452], [2.148, 5.892, 18.789], [7.94, 2.16, 14.651], [1.937, 5.471, 15.265], [2.092, 1.296, 22.518], [9.092, 10.424, 21.051], [7.338, 1.396, 18.378], [2.097, 5.177, 21.051], [9.293, 7.74, 15.216], [9.09, 1.293, 22.524], [7.411, 2.886, 17.06], [5.816, 5.41, 18.783], [1.038, 7.702, 17.064], [0.479, 5.732, 13.345], [3.96, 7.948, 17.046], [2.604, 1.936, 12.023], [8.805, 8.869, 13.237], [7.444, 6.382, 14.966], [6.493, 8.017, 13.844], [0.7, 8.172, 13.215], [0.932, 10.418, 16.504]]}, "structure_after_r2SCAN": {"cell_angstrom": [10.5, 10.5, 28.0], "elements": "O Si O Si O O Si Si O Si O Si O O O O Si O O O O Si Si O O O Si O O O O O Si O O O O Si O O O O Si O O Si Si Si O O O Si O O Si O O O O O O Si Si O O O O O Si Si Si Si O O O O O Hf O Hf O Hf O O O O Hf O O O Hf O O O Hf Hf O O O O O Hf O O O Hf O O O O O Hf Hf Hf Hf Hf Hf O O Hf O O O O Hf Hf O Hf O O Hf O Hf O O O O Hf Hf Hf O O O O O La O Ca La Ca O O O", "tags": "110001111000001110101000011001101010100010010100000011001001111111111100121211121111221212211211111221221222122112122122212212122222111122121211111111111", "positions_angstrom": [[2.299, 10.26, 13.198], [7.171, 2.265, 11.353], [5.775, 4.204, 5.676], [0.482, 7.724, 6.319], [7.397, 4.171, 7.686], [4.356, 5.443, 10.731], [5.427, 0.021, 10.902], [5.676, 9.172, 13.608], [7.308, 3.458, 12.431], [7.151, 4.893, 6.239], [1.87, 5.605, 8.554], [2.647, 4.184, 8.565], [4.549, 8.046, 6.577], [10.038, 4.964, 7.551], [7.141, 2.725, 9.798], [6.85, 5.947, 10.625], [5.376, 6.46, 10.088], [0.224, 9.252, 5.775], [8.064, 8.013, 10.154], [6.677, 8.81, 7.69], [5.734, 1.488, 11.518], [1.114, 0.074, 6.227], [10.056, 5.0, 5.919], [2.691, 8.866, 8.48], [0.391, 0.531, 7.596], [2.693, 3.679, 10.103], [2.984, 4.794, 11.344], [0.072, 7.45, 7.895], [1.223, 1.496, 5.446], [9.718, 5.931, 9.847], [10.518, 10.197, 11.816], [8.544, 4.627, 5.415], [3.38, 8.956, 9.94], [0.797, 4.043, 5.439], [3.187, 3.974, 12.68], [3.434, 2.932, 5.73], [6.676, 10.118, 9.949], [5.918, 7.465, 7.208], [4.088, 4.281, 7.829], [10.306, 6.548, 5.437], [4.592, 9.371, 14.79], [8.363, 1.619, 7.781], [0.286, 5.98, 8.575], [0.416, 2.316, 12.087], [2.669, 10.062, 6.281], [7.744, 0.472, 14.996], [9.507, 0.617, 8.403], [7.537, 9.067, 9.036], [5.611, 6.534, 8.5], [2.092, 7.518, 6.267], [8.942, 9.605, 8.508], [4.738, 3.371, 6.633], [8.39, 1.214, 11.704], [10.021, 1.269, 9.778], [7.131, 2.637, 8.17], [1.788, 3.089, 7.693], [8.868, 6.535, 12.215], [5.706, 2.26, 7.403], [6.842, 6.506, 6.271], [8.926, 4.354, 14.471], [4.032, 10.469, 10.074], [10.011, 1.248, 11.384], [7.624, 3.459, 14.057], [6.323, 4.062, 14.84], [1.762, 5.82, 11.501], [4.617, 7.935, 10.245], [5.088, 9.589, 12.175], [2.164, 8.838, 10.975], [1.363, 9.313, 12.28], [8.402, 6.485, 10.67], [1.808, 2.898, 6.055], [3.081, 8.616, 6.915], [0.182, 2.375, 16.32], [2.228, 8.77, 22.349], [9.166, 5.103, 18.721], [5.729, 8.768, 22.345], [9.111, 10.132, 15.078], [0.34, 6.263, 18.279], [6.824, 7.865, 16.942], [3.979, 2.371, 21.912], [3.884, 4.354, 16.64], [1.978, 3.47, 16.013], [6.877, -0.215, 13.802], [3.972, 0.314, 16.692], [3.982, 3.84, 20.521], [7.481, 3.839, 20.53], [5.875, 3.997, 16.955], [2.237, 6.327, 22.294], [2.162, 0.103, 18.769], [0.478, 3.843, 20.533], [7.478, 2.366, 21.916], [2.239, 2.52, 17.83], [5.765, 10.265, 18.651], [9.228, 6.326, 22.301], [3.774, 1.378, 18.341], [0.475, 1.128, 18.005], [2.583, 1.945, 14.828], [9.314, 7.626, 18.018], [9.319, 2.355, 18.508], [2.232, 3.519, 22.341], [7.483, 1.114, 20.33], [9.994, 8.752, 16.459], [3.987, 6.368, 20.335], [0.471, 1.117, 20.335], [7.674, 5.232, 16.734], [5.731, 4.958, 20.818], [0.476, 9.089, 20.536], [7.482, 6.367, 20.339], [6.919, 0.225, 16.373], [3.977, 9.088, 20.529], [9.227, 3.518, 22.349], [9.255, 3.731, 17.008], [2.898, 6.251, 16.797], [3.98, 7.62, 21.922], [2.658, 0.036, 15.194], [0.478, 7.622, 21.929], [9.229, 4.959, 20.825], [0.46, 4.817, 16.879], [5.73, 1.075, 22.281], [7.479, 7.619, 21.926], [3.978, 1.114, 20.33], [9.287, -0.137, 18.097], [7.481, 9.086, 20.531], [5.73, 6.324, 22.295], [5.387, 9.228, 16.899], [0.477, 2.371, 21.919], [5.534, 2.384, 18.189], [5.73, 10.202, 20.812], [0.481, 6.369, 20.344], [9.227, 8.77, 22.353], [2.227, 10.206, 20.818], [5.726, 3.516, 22.342], [7.519, 6.514, 18.228], [2.253, 5.648, 18.587], [7.986, 1.938, 14.461], [2.106, 5.328, 15.095], [2.227, 1.079, 22.286], [9.227, 10.206, 20.819], [7.479, 1.219, 18.173], [2.232, 4.959, 20.819], [9.369, 7.527, 15.016], [9.225, 1.076, 22.292], [7.507, 2.699, 16.845], [5.93, 5.224, 18.588], [1.163, 7.49, 16.856], [0.503, 5.708, 13.344], [4.093, 7.751, 16.95], [2.598, 1.986, 12.333], [8.833, 8.76, 13.026], [7.473, 6.248, 14.769], [6.496, 7.814, 13.555], [0.709, 8.123, 13.109], [1.05, 10.213, 16.312]]}, "run_times": ["melt and quench of 2 cells with the learned potential PET-MAD, 64 runs (153 atoms): 2,078 to 5,791 s each on 4 vCPUs (AMD EPYC, Intel Xeon).", "r²SCAN relaxation, 127 runs (153 atoms): 92 to 796 s each on 16 vCPUs (AMD EPYC, Intel Xeon).", "HSE06 single point, 4 runs (153 atoms): 467 to 1,190 s each on 16 vCPUs (AMD EPYC, Intel Xeon)."]}